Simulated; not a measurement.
{"about": "The threshold displacement energy is the least kinetic energy that one atom of a crystal has to be given for a defect to be left behind. It decides which ions and electrons damage the crystal in plasma etching, ion implantation and electron microscopy, and it depends strongly on the direction of the kick.", "case": "O, bonded to 6 Mg, in MgO (rock salt structure), kicked in one direction (about 3° off [2 1 1], 33° from pointing at a bonded neighbour)", "series": ["Displacing O, bonded to 6 Mg, in MgO (rock salt structure), as the kick's direction (indexed in cubic axes) changes", "Displacing an atom X, bonded to 6 A, in crystals AX of the rock salt structure, with the kick's direction fixed (about 3° off [2 1 1], 33° from pointing at a bonded neighbour), as the crystal changes"], "method": "Born–Oppenheimer molecular dynamics in r²SCAN, in VASP (plane waves to 400 eV, the PAW files Mg_pv, O_GW_new, the Γ point alone, no spin, and Gaussian smearing of 0.1 eV), in a cell of 184 atoms at the lattice constants of r²SCAN. One atom of the relaxed crystal is given the kick, and our own velocity Verlet integrator moves the atoms on VASP's forces. Friction on the half of the atoms that lie farthest from the kick stands in for the rest of the crystal. A trajectory ends once every atom is back on a site of its own element, though not necessarily its first one, or once the damage has stopped changing. What is left is then relaxed, and counts as damage if an atom is still out of place and the cell lies over 0.5 eV above the perfect one. The kick is raised in strides of 20%, or more while no atom gets far, and the first stride that leaves damage is halved. Where an atom first went over 1.8 bonds and came back, at under two thirds of the threshold, the kicks 9.5% on either side are tried too. With the plain file Mg, which other directions use, two Mg atoms came within 1.32 Å, where that file's repulsion is about 15% too weak, or more.", "limits": "The nuclei are classical and start at rest, with no thermal or zero-point motion, which would blur the threshold. The electrons stay in their lowest state without spin, so excited states and doping play no part. The cell as a whole is neutral, though a vacancy and an interstitial in it can take opposite charges. Damage counts as lasting if it's still there at the end, however small the barrier to its healing, so much of it may not survive at room temperature. A stronger kick doesn't always leave more damage, and a narrow window of damage can be missed between the kicks that were tried, or below them.", "tests_of_the_method": "The cell's size, the friction and the rules for ending a trajectory were tested without DFT, on 180 thresholds in eight classical models of Si, diamond, SiC, GaN, CdTe, quartz and MgO, against longer runs in cells of about 4,000 atoms with no friction, and with the damage relaxed in both. Of the thresholds for any damage, 60% were the same and 86% within 20%, but 8% differed by over a factor of 1.5, and those for a vacancy and an interstitial did about as well. In the same models a search in steps of 9.5% found a lower window of damage in a tenth of the cases, a median 30% lower. The PAW files' errors at short range are from two free atoms' energy in r²SCAN, in VASP at 400 eV, less that with all electrons, in PySCF. Of 24 relaxed vacancy–interstitial pairs that were drawn at random (in Al2O3, AlN, GaAs, Ge, MgO, Si3N4, SiC, SiGe, SiO2), and run for 0.5 ps at about 250 K, 24 lasted. ", "lab_check": "In oxides this method missed its check against measurements. It sets r²SCAN's least threshold for a vacancy and an interstitial, over 10 to 16 directions, against one study's least threshold for each atom, as measured by irradiation with electrons: Al in Al2O3, 16.4 against 18 eV (−9%, Radiation Effects 74, 181 (1983)); O in Al2O3, 21.6 against 76 eV (−72%, Radiation Effects 74, 181 (1983)); O in MgO, 19.7 against 49 eV (−60%, J. Chem. Phys. 90, 807 (1989)). Other measurements for O in Al2O3 run from 40 to 90 eV. The median error is 60%, against a pass mark of 25%. Of the 3 pairs whose measured values differ by a factor of 1.5 or more, 3 are in the right order, against a mark of 80%, and the error in their log ratios is 81% of those ratios' size, against a mark of 50%. That is 3 of the 6 atoms that were planned, and the rest were left out for their cost and their little use in chips. Our damage may be among any element and has to last only a picosecond or less, whereas a measurement is put down to one element, and sees only defects that last far longer. The cause of the miss isn't known. These lowest pairs were each run for 0.5 ps at about 280 K and at 890 K. That of O in Al2O3 healed in one of its two runs, but the next lowest, at 23.7 eV, lasted, as did the other two.", "crystal_in_r²SCAN": {"name": "MgO (rock salt structure)", "axes_in_which_directions_are_indexed_Å": {"a": [4.195, 0.0, 0.0], "b": [0.0, 4.195, 0.0], "c": [0.0, 0.0, 4.195]}, "volume_per_atom_Å³": 9.23, "masses_Da": {"Mg": 24.3, "O": 16.0}, "shortest_distance_between_the_supercell's_images_Å": 12.9, "the_struck_atom's_bonds_Å": {"Mg": [2.09, 2.1, 2.1, 2.1, 2.1, 2.11]}, "the_struck_atom's_Bader_charge": -1.72, "mean_Bader_charges": {"Mg": 1.73, "O": -1.73}}, "direction": {"name": "about 3° off [2 1 1], 33° from pointing at a bonded neighbour", "unit_vector": [0.843, 0.365, 0.395], "atoms_near_its_line": [{"element": "Mg", "ahead_Å": 0.76, "aside_Å": 1.96}, {"element": "Mg", "ahead_Å": 0.83, "aside_Å": 1.92}, {"element": "Mg", "ahead_Å": 1.77, "aside_Å": 1.13}, {"element": "O", "ahead_Å": 2.54, "aside_Å": 1.54}, {"element": "O", "ahead_Å": 2.6, "aside_Å": 1.44}, {"element": "Mg", "ahead_Å": 3.37, "aside_Å": 1.36}, {"element": "Mg", "ahead_Å": 4.31, "aside_Å": 1.86}, {"element": "Mg", "ahead_Å": 4.37, "aside_Å": 1.72}]}, "threshold_displacement_energy_in_r²SCAN": {"for_any_lasting_damage": {"eV": 41.0, "between_eV": [39.1, 42.8]}, "for_a_vacancy_and_an_interstitial": {"eV": 41.0, "between_eV": [39.1, 42.8]}, "about": "Each is the middle of the two kicks that it lies between. The second needs an empty site: one that is left over when as many sites as possible are each given an atom of their own, within 0.8 of their shortest bond, or 0.65 for an atom of another element that has a nearer site. The second is usually sought up to three times the first, or 153 eV. The first also counts switched bonds and swapped atoms, if they cost over 0.5 eV. Either counts damage among any of the crystal's elements, and not only the struck one."}, "kicks_tried_in_r²SCAN": [{"kick_eV": 11.9, "outcome": "no damage: the crystal healed", "farthest_move_of_the_struck_atom_Å": 1.36, "most_kinetic_energy_of_another_atom_eV": 2.2, "fs": 55, "steps": 29, "drift_in_energy_as_percent_of_the_kick": 0.8}, {"kick_eV": 17.2, "outcome": "no damage: the crystal healed", "farthest_move_of_the_struck_atom_Å": 1.74, "most_kinetic_energy_of_another_atom_eV": 3.1, "fs": 88, "steps": 49, "drift_in_energy_as_percent_of_the_kick": 0.8}, {"kick_eV": 20.6, "outcome": "no damage: the crystal healed", "farthest_move_of_the_struck_atom_Å": 1.93, "most_kinetic_energy_of_another_atom_eV": 3.5, "fs": 90, "steps": 53, "drift_in_energy_as_percent_of_the_kick": 0.8}, {"kick_eV": 24.8, "outcome": "no damage: the crystal healed", "farthest_move_of_the_struck_atom_Å": 2.15, "most_kinetic_energy_of_another_atom_eV": 4.0, "fs": 87, "steps": 56, "drift_in_energy_as_percent_of_the_kick": 0.6}, {"kick_eV": 29.7, "outcome": "no damage: the crystal healed", "farthest_move_of_the_struck_atom_Å": 2.35, "most_kinetic_energy_of_another_atom_eV": 5.1, "fs": 81, "steps": 61, "drift_in_energy_as_percent_of_the_kick": 0.6}, {"kick_eV": 35.7, "outcome": "no damage: the crystal healed", "farthest_move_of_the_struck_atom_Å": 2.51, "most_kinetic_energy_of_another_atom_eV": 10.9, "fs": 101, "steps": 79, "drift_in_energy_as_percent_of_the_kick": 0.0}, {"kick_eV": 39.1, "outcome": "no damage: the crystal healed", "farthest_move_of_the_struck_atom_Å": 2.59, "most_kinetic_energy_of_another_atom_eV": 14.2, "fs": 99, "steps": 75, "drift_in_energy_as_percent_of_the_kick": 0.3}, {"kick_eV": 42.8, "outcome": "damage (empty sites: 1 O; atoms between sites or sharing one: 2 O)", "farthest_move_of_the_struck_atom_Å": 3.33, "most_kinetic_energy_of_another_atom_eV": 17.2, "stored_energy_eV": 10.1, "fs": 304, "steps": 139, "drift_in_energy_as_percent_of_the_kick": 0.8}], "course_of_the_weakest_damaging_kick_in_r²SCAN": {"kick_eV": 42.8, "columns": ["fs", "the struck atom's distance from its site, Å", "its kinetic energy, eV", "the cell's potential energy, eV"], "rows": [[2.48, 0.56, 40.52, 2.28], [3.98, 0.88, 36.03, 6.66], [5.53, 1.19, 29.42, 12.53], [8.42, 1.68, 23.0, 14.75], [12.42, 2.28, 18.22, 17.46], [19.14, 2.66, 2.9, 16.99], [28.1, 2.61, 4.05, 24.2], [41.12, 2.68, 2.55, 29.25], [62.35, 2.95, 0.19, 33.3], [93.64, 2.71, 0.33, 24.52], [139.12, 2.77, 0.39, 21.65], [209.64, 3.19, 0.16, 20.75]], "highest_potential_energy": {"eV": 33.3, "as_percent_of_the_kick": 78, "fs": 62.4, "the_struck_atom's_distance_from_its_site_Å": 2.95}, "most_kinetic_energy_of_another_atom": {"element": "Mg", "eV": 17.2, "fs": 20.1}, "closest_approaches_Å": {"Mg–Mg": 1.74, "Mg–O": 1.2, "O–O": 1.2}, "error_of_the_PAW_files_for_two_free_atoms_that_close_as_percent_of_the_kick": {"Mg–Mg": 0.1, "Mg–O": 0.9, "O–O": 0.3}}, "what_it_leaves_in_r²SCAN": {"kick_eV": 42.8, "the_struck_atom_ends": "sharing a site of O with an atom of O, 3.1 Å from its start", "empty_sites": [{"element": "O", "from_the_struck_atom's_site_Å": 0.0}], "atoms_out_of_place": 2, "those_atoms": [{"atom": "the struck O (number 1)", "moved_Å": 3.08, "nearest_site": "O", "from_that_site_Å": 0.7, "from_the_nearest_empty_site_or_its_periodic_image_Å": 3.08, "shares_that_site_with_number": 53, "neighbours_Å": [["O", 1.41], ["Mg", 1.92], ["Mg", 1.92], ["Mg", 1.93]]}, {"atom": "another O (number 53)", "moved_Å": 0.71, "nearest_site": "O", "from_that_site_Å": 0.71, "from_the_nearest_empty_site_or_its_periodic_image_Å": 3.05, "shares_that_site_with_number": 1, "neighbours_Å": [["O", 1.41], ["Mg", 1.92], ["Mg", 1.92], ["Mg", 1.92]]}], "atoms_that_took_a_like_atom's_site": 0, "stored_energy_eV": 10.1, "stored_as_percent_of_the_kick": 24}, "energies_by_method": {"about": "Single points in VASP, without spin, on the r²SCAN structures from the kick of 42.8 eV, each less the perfect cell's energy in the same method. They show how far the methods agree on the energies behind the threshold, and aren't thresholds themselves.", "potential_energy_of_its_highest_frame": {"r²SCAN": {"eV": 33.3}, "PBEsol": {"eV": 31.4, "percent_over_r²SCAN": -5.7}, "RPBE": {"eV": 33.5, "percent_over_r²SCAN": 0.6}, "HSE06": {"eV": 32.3, "percent_over_r²SCAN": -3.0}, "with_other_settings": {"r²SCAN on four k-points": {"eV": 33.32, "percent_over_r²SCAN": 0.1}}, "the_methods_agree_on_its_sign": true}, "energy_stored_in_the_relaxed_damage": {"r²SCAN": {"eV": 10.1}, "PBEsol": {"eV": 9.35, "percent_over_r²SCAN": -7.4}, "RPBE": {"eV": 9.92, "percent_over_r²SCAN": -1.8}, "HSE06": {"eV": 9.73, "percent_over_r²SCAN": -3.7}, "with_other_settings": {"r²SCAN on four k-points": {"eV": 10.14, "percent_over_r²SCAN": 0.4}}, "the_methods_agree_on_its_sign": true}, "spin": "In r²SCAN, a start from parallel moments on the atoms around the damage finds no lower state with spin."}, "projectiles_from_r²SCAN's_threshold_for_any_damage": {"about": "The least energy with which each could hand a free atom of this element 41.0 eV, in one head-on collision. These aren't a real ion's thresholds: it loses energy on its way in and pushes on several atoms at once, but in a compound can hand on more by way of another element's atom.", "ions_eV": {"H": 184.0, "He": 64.0, "B": 42.6, "F": 41.3, "Ar": 50.2, "As": 70.7, "Xe": 106.0}, "electron_keV": 242.0}, "structures": {"about": "Lengths are in Å, positions are Cartesian, and atoms are counted from 0.", "primitive_cell": {"symbols": ["Mg", "O"], "cell": [[0.0, 2.0975, 2.0975], [2.0975, 0.0, 2.0975], [2.0975, 2.0975, 0.0]], "positions": [[0.0, 0.0, 0.0], [2.0975, 2.0975, 2.0975]]}, "struck_atom_of_the_primitive_cell": 1, "supercell_in_primitive_vectors": [[5, -2, -3], [3, 3, -2], [4, -2, 2]], "struck_atom_of_the_supercell": {"number": 1, "starts_at": [2.094, 2.099, 2.096]}, "supercell_after_the_kick_of_42.8_eV": {"symbols": ["Mg", "O", "Mg", "O", "Mg", "O", "Mg", "O", "Mg", "O", "Mg", "O", "Mg", "O", "Mg", "O", "Mg", "O", "Mg", "O", "Mg", "O", "Mg", "O", "Mg", "O", "Mg", "O", "Mg", "O", "Mg", "O", "Mg", "O", "Mg", "O", "Mg", "O", "Mg", "O", "Mg", "O", "Mg", "O", "Mg", "O", "Mg", "O", "Mg", "O", "Mg", "O", "Mg", "O", "Mg", "O", "Mg", "O", "Mg", "O", "Mg", "O", "Mg", "O", "Mg", "O", "Mg", "O", "Mg", "O", "Mg", "O", "Mg", "O", "Mg", "O", "Mg", "O", "Mg", "O", "Mg", "O", "Mg", "O", "Mg", "O", "Mg", "O", "Mg", "O", "Mg", "O", "Mg", "O", "Mg", "O", "Mg", "O", "Mg", "O", "Mg", "O", "Mg", "O", "Mg", "O", "Mg", "O", "Mg", "O", "Mg", "O", "Mg", "O", "Mg", "O", "Mg", "O", "Mg", "O", "Mg", "O", "Mg", "O", "Mg", "O", "Mg", "O", "Mg", "O", "Mg", "O", "Mg", "O", "Mg", "O", "Mg", "O", "Mg", "O", "Mg", "O", "Mg", "O", "Mg", "O", "Mg", "O", "Mg", "O", "Mg", "O", "Mg", "O", "Mg", "O", "Mg", "O", "Mg", "O", "Mg", "O", "Mg", "O", "Mg", "O", "Mg", "O", "Mg", "O", "Mg", "O", "Mg", "O", "Mg", "O", "Mg", "O", "Mg", "O", "Mg", "O", "Mg", "O"], "cell": [[-10.4877, 4.1951, 6.2926], [2.0975, 2.0975, 12.5853], [0.0, 12.5853, 4.1951]], "positions": [[0.0, 0.0, -0.01], [4.62, 1.69, 3.81], [-0.03, 2.09, 2.08], [2.01, 4.29, 4.21], [-0.01, 6.31, 2.09], [2.09, 8.4, 4.19], [-2.12, 2.09, 4.19], [-0.01, 4.2, 6.3], [-0.04, 4.22, 4.2], [2.1, 6.31, 6.31], [-0.03, 2.1, 6.32], [2.09, 4.2, 8.42], [-4.19, 4.2, 4.19], [-2.08, 6.3, 6.27], [-2.1, 6.31, 4.19], [0.0, 8.4, 6.3], [-0.02, 8.4, 4.2], [2.1, 10.48, 6.3], [-2.09, 4.19, 6.29], [0.0, 6.3, 8.4], [0.01, 6.3, 6.29], [2.1, 8.39, 8.4], [-0.01, 4.19, 8.4], [2.1, 6.29, 10.5], [-6.28, 4.15, 6.26], [-4.11, 6.29, 8.31], [-4.16, 6.28, 6.27], [-2.09, 8.4, 8.39], [-2.09, 8.4, 6.29], [0.01, 10.49, 8.39], [0.0, 10.49, 6.29], [2.11, 12.59, 8.39], [-4.18, 4.18, 8.37], [-2.05, 6.29, 10.49], [-2.08, 6.29, 8.37], [0.0, 8.4, 10.49], [0.01, 8.4, 8.4], [2.1, 10.49, 10.49], [-2.08, 4.16, 10.5], [0.0, 6.3, 12.58], [0.01, 6.3, 10.49], [2.1, 8.39, 12.58], [-0.01, 4.2, 12.59], [2.08, 6.3, 14.67], [-8.4, 6.28, 6.28], [-6.29, 8.39, 8.4], [-6.3, 8.38, 6.3], [-4.2, 10.48, 8.39], [-4.19, 10.49, 6.29], [-2.1, 12.58, 8.38], [-2.11, 12.59, 6.29], [-0.05, 14.68, 8.4], [-8.36, 4.18, 8.38], [-6.7, 6.71, 10.89], [-6.24, 6.28, 8.25], [-4.2, 8.38, 10.49], [-4.19, 8.38, 8.39], [-2.1, 10.49, 10.49], [-2.09, 10.48, 8.38], [0.0, 12.58, 10.49], [0.01, 12.57, 8.38], [2.02, 14.69, 10.57], [-6.28, 4.04, 10.48], [-4.2, 6.3, 12.58], [-4.03, 6.27, 10.48], [-2.11, 8.39, 12.59], [-2.1, 8.41, 10.49], [-0.01, 10.48, 12.59], [0.0, 10.49, 10.5], [2.1, 12.58, 12.59], [-4.19, 4.2, 12.57], [-2.09, 6.3, 14.68], [-2.09, 6.3, 12.59], [0.0, 8.4, 14.68], [0.0, 8.39, 12.58], [2.1, 10.49, 14.68], [-2.1, 4.2, 14.69], [-0.01, 6.3, 16.77], [0.0, 6.3, 14.67], [2.07, 8.42, 16.77], [-8.41, 8.41, 8.41], [-6.29, 10.53, 10.48], [-6.3, 10.5, 8.37], [-4.19, 12.58, 10.48], [-4.18, 12.58, 8.38], [-2.1, 14.68, 10.49], [-8.54, 6.32, 10.51], [-6.3, 8.47, 12.67], [-6.3, 8.55, 10.49], [-4.2, 10.49, 12.59], [-4.19, 10.5, 10.47], [-2.1, 12.57, 12.58], [-2.09, 12.58, 10.48], [-0.02, 14.67, 12.61], [-6.31, 6.31, 12.72], [-4.19, 8.39, 14.69], [-4.22, 8.4, 12.59], [-2.1, 10.49, 14.69], [-2.12, 10.48, 12.59], [0.01, 12.58, 14.68], [-0.01, 12.57, 12.59], [2.1, 14.68, 14.69], [-4.18, 6.29, 14.68], [-2.09, 8.39, 16.78], [-2.08, 8.39, 14.69], [-0.01, 10.5, 16.78], [0.0, 10.49, 14.68], [2.09, 12.59, 16.78], [-8.39, 12.6, 8.39], [-6.3, 14.65, 10.46], [-6.3, 14.67, 8.39], [-4.18, 16.76, 10.47], [-8.42, 10.53, 10.48], [-6.29, 12.58, 12.59], [-6.29, 12.58, 10.48], [-4.19, 14.66, 12.57], [-4.2, 14.67, 10.48], [-2.08, 16.77, 12.58], [-8.39, 8.41, 12.61], [-6.29, 10.51, 14.72], [-6.29, 10.51, 12.63], [-4.19, 12.57, 14.69], [-4.19, 12.59, 12.58], [-2.08, 14.65, 14.69], [-2.1, 14.68, 12.59], [0.0, 16.77, 14.69], [-8.42, 6.3, 14.72], [-6.29, 8.39, 16.79], [-6.3, 8.42, 14.72], [-4.19, 10.49, 16.79], [-4.19, 10.48, 14.7], [-2.09, 12.58, 16.78], [-2.08, 12.57, 14.68], [0.0, 14.68, 16.78], [0.0, 14.67, 14.68], [2.09, 16.78, 16.77], [-6.29, 6.29, 16.77], [-4.18, 8.38, 18.84], [-4.19, 8.4, 16.78], [-2.1, 10.49, 18.88], [-2.09, 10.49, 16.8], [0.0, 12.59, 18.87], [0.0, 12.59, 16.77], [2.1, 14.68, 18.87], [-8.41, 14.67, 10.49], [-6.27, 16.69, 12.51], [-8.38, 12.58, 12.59], [-6.29, 14.64, 14.69], [-6.28, 14.66, 12.55], [-4.12, 16.69, 14.68], [-8.4, 10.48, 14.71], [-6.29, 12.59, 16.79], [-6.28, 12.58, 14.69], [-4.19, 14.67, 16.79], [-4.17, 14.64, 14.69], [-2.09, 16.78, 16.79], [-8.4, 8.39, 16.79], [-6.29, 10.49, 18.88], [-6.29, 10.49, 16.8], [-4.19, 12.59, 18.88], [-4.18, 12.58, 16.78], [-2.1, 14.68, 18.88], [-2.08, 14.68, 16.79], [-0.01, 16.78, 18.87], [-8.39, 14.66, 14.69], [-6.29, 16.79, 16.77], [-8.39, 12.59, 16.79], [-6.29, 14.69, 18.88], [-6.28, 14.66, 16.8], [-4.19, 16.79, 18.87], [-8.39, 10.49, 18.87], [-6.3, 12.6, 20.97], [-6.29, 12.59, 18.87], [-4.2, 14.68, 20.97], [-4.19, 14.69, 18.88], [-2.1, 16.77, 20.97], [-8.39, 16.8, 16.78], [-6.29, 18.88, 18.91], [-8.39, 14.68, 18.88], [-6.3, 16.78, 20.97], [-6.3, 16.78, 18.89], [-4.19, 18.87, 20.97], [-8.39, 16.78, 20.96], [-6.3, 18.86, 23.06]]}}, "run_times": ["r²SCAN relaxation of the crystal's own cell in VASP (2 atoms): 26 s on 16 vCPUs (AMD EPYC).", "r²SCAN relaxation in VASP (184 atoms): 734 s on 32 vCPUs (AMD EPYC).", "a leg of a r²SCAN trajectory in VASP, 10 runs (184 atoms): 1,223 to 7,385 s each on 32 vCPUs (AMD EPYC, Intel Xeon).", "r²SCAN relaxation after a trajectory, in VASP (184 atoms): 959 s on 32 vCPUs (AMD EPYC).", "single points in VASP (r²SCAN, PBEsol, RPBE), 3 runs (184 atoms): 255 to 377 s each on 32 vCPUs (AMD EPYC, Intel Xeon).", "single point in VASP (r²SCAN), 4 runs (184 atoms): 259 to 1,167 s each on 32 vCPUs (AMD EPYC, Intel Xeon).", "single points in VASP (r²SCAN, HSE06), 3 runs (184 atoms): 2,197 to 2,615 s each on 32 vCPUs (AMD EPYC, Intel Xeon).", "r²SCAN single point in VASP, with Bader's charges by critic2 (184 atoms): 330 s on 32 vCPUs (AMD EPYC)."]}